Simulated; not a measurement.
{"formula": "Cu3Ti2Ta2O12", "space_group": "C2/m", "property": "altermagnetism and spin splitting", "method": {"name": "r²SCAN+U (U = 3 eV on Cu and 1.4 eV on Ti)", "program": "dft", "known_error": "Its classing of a given order agreed with a second analysis for all 137 antiferromagnets in our tests, so it is as sure as the calculated order and structure."}, "notes": ["The values leave out spin–orbit coupling.", "The remaining notes are on the crystal's structure and ground state.", "In our tests on ten oxides and oxychlorides of divalent Cu, the gap in r²SCAN with a U missed measured ones by 0.4 eV on average, and was from 1.0 too narrow to 0.4 too wide.", "r²SCAN+U can choose the wrong magnetic order, or give one to a crystal that really has none."], "values": {"is_altermagnet": false, "largest_spin_moment_within_a_sphere_μB": 0.7}, "structure": {"cell": {"a": 10.477, "b": 7.45, "c": 7.443, "beta": 134.71}, "sites": [["Cu", "2a", 0, 0, 0], ["Cu", "2b", 0, 0.5, 0], ["Cu", "2c", 0, 0, 0.5], ["Ti", "4e", 0.25, 0.25, 0], ["Ta", "4f", 0.25, 0.25, 0.5], ["O", "4i", 0.3146, 0, 0.0025], ["O", "4i", 0.3191, 0, 0.629], ["O", "8j", 0.0001, 0.1889, 0.6833], ["O", "8j", 0.189, 0.1833, 0.1889]], "relaxed_in": "r²SCAN+U (U = 3 eV on Cu and 1.4 eV on Ti)", "starting_structure": "a calculated one from the Materials Project"}, "ground_state": {"method": "r²SCAN+U", "program": "dft", "energy_above_hull_meV_per_atom": 16, "magnetic_order": "antiferromagnetic"}, "notes_on_the_results": {"notes": ["In the calculated order, spins are opposed in all of the Cu1–Cu3 pairs at 3.72 Å and in all of the Cu2–Cu3 pairs at 3.72 Å. An element's sites are numbered as they come in the structure. The real crystal's pattern can be another.", "It isn't an altermagnet, since a translation takes one spin's atoms to the other's, which makes the two spins' bands the same at every k-point. None of the orders that were searched is one."]}}